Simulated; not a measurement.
{"formula": "KEuMo2O8", "space_group": "P-1", "property": "relaxed structure and formation energy", "method": {"name": "r²SCAN", "program": "dft", "known_error": "On oxides and halides in our tests, it missed measured formation enthalpies by 0.07 eV per atom and volumes by 1% on average. Its competing phases and elements may have used any of our builds. Put on one zero, their energies agreed within 0.13 meV per atom in nine of ten, but about one magnetic run in fifty ended in another state."}, "notes": ["A learned potential took the relaxation's first steps, and DFT finished it. No distortion of lower symmetry was looked for, except any that an order of spins or orbitals brings, so the crystal may be unstable against one.", "The hull is built from a list of measured and predicted phases of these elements, in the same method. Most of those were relaxed by a learned potential and then loosely by DFT, which in a few left the potential's cell as it was.", "In our tests the cohesive energies of 22 transition metals missed by 0.4 eV per atom on average, and a compound carries its elements' errors in proportion.", "A label such as Mo1 counts that element's sites, in the structure's order.", "The formation energy is relative to bcc K, distorted bcc Eu (antiferromagnetic in r²SCAN), bcc Mo and O₂ molecules.", "r²SCAN puts Eu's filled 4f levels too high, which narrows the gap of a compound of divalent Eu or closes it, and its volume can be 5% too small. It also binds trivalent Eu too weakly, by about 0.6 eV for each Eu atom beyond its usual error, in our test against measurement.", "Beside the open 4f shell of trivalent Ce, Eu or Yb, the gap in r²SCAN usually opens at the 4f levels, and was 4 to 8 times too narrow in our tests on five oxides.", "r²SCAN can choose the wrong magnetic order, or give one to a crystal that really has none."], "caution": "Some of these results are doubtful; see the notes after them.", "structure": {"cell": {"a": 5.313, "b": 6.917, "c": 10.684, "alpha": 75.92, "beta": 76.66, "gamma": 67.43}, "sites": [["K", "2i", 0.1175, 0.1941, 0.0555], ["Eu", "2i", 0.1217, 0.6858, 0.5629], ["Mo", "2i", 0.3641, 0.5619, 0.2156], ["Mo", "2i", 0.3862, 0.0699, 0.671], ["O", "2i", 0.1163, 0.5626, 0.3702], ["O", "2i", 0.1697, 0.0885, 0.8177], ["O", "2i", 0.2076, 0.014, 0.5657], ["O", "2i", 0.2501, 0.5025, 0.096], ["O", "2i", 0.303, 0.1432, 0.3039], ["O", "2i", 0.3052, 0.6295, 0.7528], ["O", "2i", 0.4108, 0.8039, 0.1542], ["O", "2i", 0.4584, 0.3125, 0.5887]], "relaxed_in": "r²SCAN", "before_relaxation": {"source": "a calculated one from the Materials Project", "space_group": "P-1", "cell": {"a": 5.423, "b": 7.081, "c": 10.868, "alpha": 75.6, "beta": 76.52, "gamma": 67.58}, "sites": [["K", "2i", 0.1181, 0.1952, 0.0558], ["Eu", "2i", 0.1204, 0.6869, 0.5637], ["Mo", "2i", 0.3641, 0.5628, 0.2148], ["Mo", "2i", 0.3866, 0.0694, 0.6714], ["O", "2i", 0.1192, 0.5621, 0.3687], ["O", "2i", 0.1718, 0.0863, 0.8197], ["O", "2i", 0.2078, 0.0135, 0.5677], ["O", "2i", 0.2498, 0.5039, 0.0953], ["O", "2i", 0.3037, 0.1422, 0.3042], ["O", "2i", 0.3061, 0.6249, 0.7553], ["O", "2i", 0.41, 0.8055, 0.1517], ["O", "2i", 0.4581, 0.3103, 0.5901]]}}, "values": {"formation_energy_eV_per_atom": -2.486, "energy_above_hull_meV_per_atom": 0, "cohesive_energy_eV_per_atom": 5.57, "band_gap_eV": 0.49, "gap_is_direct": true, "least_direct_gap_eV": 0.49, "density_g_per_cm3": 4.88, "volume_Å3_per_atom": 14.48, "magnetic_order": "ferromagnetic", "kind_of_order_is_decided_in_this_method": false, "net_moment_μB_per_formula_unit": 6.0, "dimensions_of_bonding": 3, "is_polar": false, "nearest_neighbours_Å": {"Mo–O": 1.72, "Eu–O": 2.34, "K–O": 2.64}, "neighbours": {"K": "8 O at 2.64 to 2.95 Å", "Eu": "8 O at 2.34 to 2.51 Å [EuO₈ triangular dodecahedron]", "Mo1 and Mo2": "4 O at 1.72 to 1.86 Å [MoO₄ tetrahedron, angles 105 to 115°]", "O1, O3 and O8": "1 Mo at 1.82 to 1.86 Å and 2 Eu at 2.39 to 2.51 Å", "O2, O4 and O7": "1 Mo at 1.72 to 1.73 Å and 2 K at 2.64 to 2.95 Å", "O5 and O6": "1 Mo at 1.76 to 1.80 Å, 1 Eu at 2.34 to 2.41 Å and 1 K at 2.78 to 2.94 Å"}, "shortest_distances_of_other_pairs_Å": {"Eu–Mo": 3.66, "Mo–Mo": 3.81, "K–K": 3.87, "Eu–Eu": 3.89, "K–Mo": 3.94}, "lowest_mixture_of_other_formulas": [{"formula": "Eu2Mo3O12", "space_group": "C2/c", "share_of_atoms": 0.567, "formation_energy_eV_per_atom": -2.518, "structure_is_from": "the Materials Project"}, {"formula": "K5EuMo4O16", "space_group": "P2/m", "share_of_atoms": 0.433, "formation_energy_eV_per_atom": -2.377, "structure_is_by_analogy": true}], "energy_above_that_mixture_meV_per_atom": -29}, "notes_on_the_results": {"notes": ["The lowest orders that were compared lie within 1 meV per magnetic atom of each other, so in this method the crystal would order only below about 10 K, if at all, unless other pairs of spins couple more strongly.", "Through its 8 O, Eu shares edges with 3 Eu, and corners with 8 Mo. Through its 4 O, Mo1 shares corners with 3 Eu. Through its 4 O, Mo2 shares corners with 5 Eu. That count leaves out K.", "Another structure of this formula, one built by analogy with a form of KNdMo₂O₈, in space group C2/c, lies 12 meV per atom above the crystal.", "Its Eu has a moment of about 6 μB, which marks it as trivalent, or nearly so. The real trivalent ion has no moment in its ground state, since its orbital moment, which is left out here, cancels its spin. r²SCAN also puts its one empty majority-spin 4f level at or just above the Fermi level, which closes any real gap or makes it far too narrow.", "The magnetic order is undecided, since the lowest states are too close to rank with confidence.", "The band gap is direct, at Γ. Both edges of the gap belong to the majority spin. The conduction bands are as low at the zone-boundary point k = (0, 0.5, 0), to within 0.01 eV. Here k is in the reciprocal axes of the conventional cell."]}, "run_times": {"relaxation_and_ground_state": ["The learned potential PET-OMat, first guess at the structure, which DFT may not use (24 atoms): 9 s on 4 vCPUs (Intel Xeon).", "r²SCAN single point, 26 runs (spin-polarised): from 13 s (24 atoms, 80 k-points, light settings) to 67 s (48 atoms, 70 k-points) on 16 vCPUs (AMD EPYC), summing to 14 min.", "r²SCAN relaxation (24 atoms, 64 k-points, spin-polarised, 7 steps): 47 s on 16 vCPUs (AMD EPYC).", "r²SCAN single point with band energies, 2 runs (24 atoms, 140 k-points, spin-polarised): 61 s (bands at 62 k-points) and 85 s (bands at 229 k-points) on 16 vCPUs (AMD EPYC).", "Together these used 4.6 vCPU-hours."]}}